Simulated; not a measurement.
{"series": "The ions of HfClₙ(NH3), in the gas", "what_changes": "the number of Cl ligands, n", "about": "These values are gathered from the members' own records, and the series may have further members that aren't given here. A pair of members is compared in the methods that have both. The methods disagree on it if two put it in opposite orders, each by more than any stated margin, and it's otherwise too close to tell if one is within that margin. Signs are counted likewise. A percentage is null where the mean size is within the margin. Agreement between methods doesn't show that they're right.", "quantities": [{"quantity": "the vertical ionisation energy, in eV", "methods_and_checks": ["Single points in PySCF, in a triple-zeta basis with diffuse functions (quadruple zeta for CCSD(T)), on ωB97X-D3(BJ) structures, with a shared spin–orbit shift and, unless the value is vertical, zero-point energy. A member may never have been made. The check that follows covers only the members that are marked as within it. On 24 measured vertical ionisation energies of transition metals' compounds (d⁰ and d¹⁰ halides and oxides, metallocenes and two carbonyls), ωB97M-V is off by a mean of 0.22 eV (2.3%), which passes the limit of 5% that was set beforehand, as do its trends."], "members": [{"member": "Hf(NH3)", "note": "In the reference determinant of CCSD(T), Hf(NH3)⁺ at the neutral's structure is a mixture of spins (⟨S²⟩ is 1.13, against 0.75 for a pure doublet), which makes CCSD(T) and B2GP-PLYP-D3(BJ) less sure.", "ωB97M-V": 5.26, "PBE0-D3(BJ)": 5.39, "r²SCAN-D4": 5.37, "B2GP-PLYP-D3(BJ)": 5.35, "CCSD(T)": 5.37}, {"member": "HfCl(NH3)", "note": "In ωB97M-V, HfCl(NH3)⁺ at the neutral's structure is a mixture of spins (⟨S²⟩ is 0.33, against 0.00 for a pure singlet), and no energy is corrected for that.", "ωB97M-V": 5.87, "PBE0-D3(BJ)": 5.89, "r²SCAN-D4": 5.84, "B2GP-PLYP-D3(BJ)": 5.94, "CCSD(T)": 5.97}, {"member": "HfCl2(NH3)", "note": "In ωB97M-V, HfCl2(NH3) is a mixture of spins (⟨S²⟩ is 0.24, against 0.00 for a pure singlet), and no energy is corrected for that.", "ωB97M-V": 6.43, "PBE0-D3(BJ)": 6.34, "r²SCAN-D4": 6.33, "B2GP-PLYP-D3(BJ)": 6.29, "CCSD(T)": 6.37}, {"member": "HfCl3(NH3)", "ωB97M-V": 6.85, "PBE0-D3(BJ)": 6.85, "r²SCAN-D4": 6.89, "B2GP-PLYP-D3(BJ)": 6.79, "CCSD(T)": 6.81}, {"member": "HfCl4(NH3)", "ωB97M-V": 11.11, "PBE0-D3(BJ)": 10.67, "r²SCAN-D4": 10.37, "B2GP-PLYP-D3(BJ)": 11.09, "CCSD(T)": 11.19}], "agreement": {"margin": 0.05, "all methods": {"on_each_member's_sign": {"agree": 5, "disagree": 0}, "on_each_pair's_order": {"agree": 10, "disagree": 0}}, "PBE0-D3(BJ) against ωB97M-V": {"on_each_member's_sign": {"agree": 5, "disagree": 0}, "on_each_pair's_order": {"agree": 10, "disagree": 0}, "mean_difference": -0.076, "mean_absolute_difference_as_percent_of_the_mean_size": 1.9, "mean_absolute_difference_in_changes_between_members_as_percent_of_their_mean_size": 9.9}, "r²SCAN-D4 against ωB97M-V": {"on_each_member's_sign": {"agree": 5, "disagree": 0}, "on_each_pair's_order": {"agree": 10, "disagree": 0}, "mean_difference": -0.144, "mean_absolute_difference_as_percent_of_the_mean_size": 2.9, "mean_absolute_difference_in_changes_between_members_as_percent_of_their_mean_size": 14.5}, "B2GP-PLYP-D3(BJ) against ωB97M-V": {"on_each_member's_sign": {"agree": 5, "disagree": 0}, "on_each_pair's_order": {"agree": 10, "disagree": 0}, "mean_difference": -0.012, "mean_absolute_difference_as_percent_of_the_mean_size": 1.1, "mean_absolute_difference_in_changes_between_members_as_percent_of_their_mean_size": 4.7}, "CCSD(T) against ωB97M-V": {"on_each_member's_sign": {"agree": 5, "disagree": 0}, "on_each_pair's_order": {"agree": 10, "disagree": 0}, "mean_difference": 0.038, "mean_absolute_difference_as_percent_of_the_mean_size": 1.1, "mean_absolute_difference_in_changes_between_members_as_percent_of_their_mean_size": 3.8}}}, {"quantity": "the adiabatic ionisation energy, in eV", "methods_and_checks": ["Single points in PySCF, in a triple-zeta basis with diffuse functions (quadruple zeta for CCSD(T)), on ωB97X-D3(BJ) structures, with a shared spin–orbit shift and, unless the value is vertical, zero-point energy. A member may never have been made. Each ion has the lowest form that any start reached. Other isomers weren't searched for, and may lie lower. The check that follows covers only the members that are marked as within it. On 23 measured adiabatic ionisation energies of transition metals' compounds (small oxides, carbonyls, Cp compounds and three monofluorides), ωB97M-V is off by a mean of 0.22 eV (2.9%), which passes the limit of 5% that was set beforehand, as do its trends."], "members": [{"member": "Hf(NH3)", "note": "In the reference determinant of CCSD(T), Hf(NH3)⁺ is a mixture of spins (⟨S²⟩ is 1.07, against 0.75 for a pure doublet), which makes CCSD(T) and B2GP-PLYP-D3(BJ) less sure.", "ωB97M-V": 5.19, "PBE0-D3(BJ)": 5.3, "r²SCAN-D4": 5.28, "B2GP-PLYP-D3(BJ)": 5.27, "CCSD(T)": 5.3}, {"member": "HfCl(NH3)", "note": "In ωB97M-V, HfCl(NH3)⁺ is a mixture of spins (⟨S²⟩ is 0.30, against 0.00 for a pure singlet), and no energy is corrected for that.", "ωB97M-V": 5.8, "PBE0-D3(BJ)": 5.8, "r²SCAN-D4": 5.75, "B2GP-PLYP-D3(BJ)": 5.88, "CCSD(T)": 5.91}, {"member": "HfCl2(NH3)", "note": "In ωB97M-V, HfCl2(NH3) is a mixture of spins (⟨S²⟩ is 0.24, against 0.00 for a pure singlet), and no energy is corrected for that.", "ωB97M-V": 5.84, "PBE0-D3(BJ)": 5.71, "r²SCAN-D4": 5.67, "B2GP-PLYP-D3(BJ)": 5.71, "CCSD(T)": 5.8}, {"member": "HfCl3(NH3)", "ωB97M-V": 5.86, "PBE0-D3(BJ)": 5.83, "r²SCAN-D4": 5.84, "B2GP-PLYP-D3(BJ)": 5.79, "CCSD(T)": 5.87}, {"member": "HfCl4(NH3)", "ωB97M-V": 10.04, "PBE0-D3(BJ)": 9.84, "r²SCAN-D4": 9.8, "B2GP-PLYP-D3(BJ)": 10.02, "CCSD(T)": 10.14}], "agreement": {"margin": 0.05, "all methods": {"on_each_member's_sign": {"agree": 5, "disagree": 0}, "on_each_pair's_order": {"agree": 7, "too_close_to_tell": 2}}, "PBE0-D3(BJ) against ωB97M-V": {"on_each_member's_sign": {"agree": 5, "disagree": 0}, "on_each_pair's_order": {"agree": 7, "disagree": 0, "too_close_to_tell": 3}, "mean_difference": -0.05, "mean_absolute_difference_as_percent_of_the_mean_size": 1.4, "mean_absolute_difference_in_changes_between_members_as_percent_of_their_mean_size": 7.7}, "r²SCAN-D4 against ωB97M-V": {"on_each_member's_sign": {"agree": 5, "disagree": 0}, "on_each_pair's_order": {"agree": 8, "disagree": 0, "too_close_to_tell": 2}, "mean_difference": -0.078, "mean_absolute_difference_as_percent_of_the_mean_size": 1.7, "mean_absolute_difference_in_changes_between_members_as_percent_of_their_mean_size": 8.3}, "B2GP-PLYP-D3(BJ) against ωB97M-V": {"on_each_member's_sign": {"agree": 5, "disagree": 0}, "on_each_pair's_order": {"agree": 7, "too_close_to_tell": 2}, "mean_difference": -0.012, "mean_absolute_difference_as_percent_of_the_mean_size": 1.2, "mean_absolute_difference_in_changes_between_members_as_percent_of_their_mean_size": 5.8}, "CCSD(T) against ωB97M-V": {"on_each_member's_sign": {"agree": 5, "disagree": 0}, "on_each_pair's_order": {"agree": 7, "disagree": 0, "too_close_to_tell": 3}, "mean_difference": 0.058, "mean_absolute_difference_as_percent_of_the_mean_size": 1.1, "mean_absolute_difference_in_changes_between_members_as_percent_of_their_mean_size": 4.1}}}, {"quantity": "the adiabatic electron affinity, in eV"}, {"quantity": "the peak of the total cross section for ionisation by electrons, in Å²", "methods_and_checks": ["The binary-encounter-Bethe (BEB) model, on PySCF's Hartree–Fock orbitals with its threshold moved to DFT's ionisation energy, or on G₀W₀'s levels from ωB97X-D3(BJ). Both have core potentials beyond Ne. On 1 measured peak cross section of a transition metal's compound, BEB on Hartree–Fock's levels is off by 0.30 Å² (2.0%), but that is too few to judge."], "members": [{"member": "Hf(NH3)", "BEB on Hartree–Fock's levels": 13.5, "BEB on G₀W₀'s levels": 13.4}, {"member": "HfCl(NH3)", "BEB on Hartree–Fock's levels": 13.4, "BEB on G₀W₀'s levels": 14.7}, {"member": "HfCl2(NH3)", "note": "In ωB97M-V, HfCl2(NH3) is a mixture of spins (⟨S²⟩ is 0.24, against 0.00 for a pure singlet), and no energy is corrected for that.", "BEB on Hartree–Fock's levels": 14.9, "BEB on G₀W₀'s levels": 16.5}, {"member": "HfCl3(NH3)", "BEB on Hartree–Fock's levels": 16.5, "BEB on G₀W₀'s levels": 18.6}, {"member": "HfCl4(NH3)", "BEB on Hartree–Fock's levels": 18.6, "BEB on G₀W₀'s levels": 20.9}], "agreement": {"BEB on G₀W₀'s levels against BEB on Hartree–Fock's levels": {"on_each_member's_sign": {"agree": 5, "disagree": 0}, "on_each_pair's_order": {"agree": 9}, "mean_difference": 1.44, "mean_absolute_difference_as_percent_of_the_mean_size": 9.6, "mean_absolute_difference_in_changes_between_members_as_percent_of_their_mean_size": 41.8}}}, {"quantity": "the mean static electronic polarisability, in Å³", "methods_and_checks": ["ωB97M-V without its VV10 term, in PySCF, with all electrons in x2c-TZVPPall and diffuse functions. The polarisability is the electronic part alone, from the dipole in small static fields. The check that follows covers only the members that are marked as within it. On 16 measured polarisabilities (of hydrides, halides, three metallocenes and OsO4), ωB97M-V is off by a mean of 0.31 Å³ (3.6%), which passes the limit of 6% that was set beforehand, as do its trends."], "members": [{"member": "Hf(NH3)", "ωB97M-V": 20.2}, {"member": "HfCl(NH3)", "ωB97M-V": 18.1}, {"member": "HfCl2(NH3)", "note": "In ωB97M-V, HfCl2(NH3) is a mixture of spins (⟨S²⟩ is 0.24, against 0.00 for a pure singlet), and no energy is corrected for that.", "ωB97M-V": 16.1}, {"member": "HfCl3(NH3)", "ωB97M-V": 14.9}, {"member": "HfCl4(NH3)", "ωB97M-V": 15.9}]}]}